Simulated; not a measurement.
{"series": "The La–Zn system: Hall coefficients", "what_changes": "the structure, and the share of Zn where the formulas differ", "about": "These values are gathered from the members' own records, and the series may have further members that aren't given here. A pair of members is compared in the methods that have both. The methods disagree on it if two put it in opposite orders, each by more than any stated margin, and it's otherwise too close to tell if one is within that margin. Signs are counted likewise. A percentage is null where the mean size is within the margin. Agreement between methods doesn't show that they're right.", "quantities": [{"quantity": "the mean weak-field Hall coefficient at 295 K, for equal mean free paths, in 1e-10 m³/C", "methods_and_checks": ["Plane-wave PAW DFT, on perfect crystals at zero pressure, some of which may really be disordered, or stable only at another pressure or temperature. The main method is r²SCAN. Every method takes the main one's 0 K lattice. The transport is semiclassical, and the scattering isn't calculated: all states are assumed to have equal paths. The mean is a third of the Hall tensor's trace, and is negative for electrons. Our Hall coefficients missed their lab check, which was fixed beforehand for equal paths. In 15 nonmagnetic compounds at room temperature, two of them silicides and none an aluminide, the main method's differed from the measured ones by a median 59%, with one sign wrong, and 5 of 14 elements' signs were wrong too. For equal times the compounds' differed by 57%, with no sign wrong. With the phonons' own scattering they differed by 39%, with no sign wrong, in the 14 that gave a value. Most of the measurements are of films or were read off figures, and three doubtful ones were left out. Other studies of three of our worst misses, which we looked for only afterwards, differ from those used by up to tenfold and lie nearer to ours, so these figures may overstate our errors up to twofold."], "members": [{"member": "LaZn (Pm-3m)", "note": "Its lattice has imaginary harmonic phonons at 295 K in r²SCAN and PBEsol, of up to 1.6i meV. Whether the real crystal keeps this structure wasn't calculated. In r²SCAN and PBEsol the program warned that its phonons hadn't converged with their meshes. In r²SCAN its bands' parts of the mean Hall coefficient for equal paths nearly cancel, so unequal scattering could change even its sign.", "r²SCAN": -1.01, "PBEsol": -0.991, "LAK": -1.03, "HSE06": -1.33, "r²SCAN with spin–orbit coupling": -1.38}, {"member": "LaZn2 (Imma)", "note": "In HSE06 the program warned of a possible lower state, with a gap or unpaired spins, though true metals can get that warning too. None was searched for. In r²SCAN its bands' parts of the mean Hall coefficient for equal paths nearly cancel, so unequal scattering could change even its sign.", "r²SCAN": 0.897, "PBEsol": 0.792, "LAK": 0.865, "HSE06": 0.587, "r²SCAN with spin–orbit coupling": 0.786}, {"member": "LaZn4 (Cmcm)", "note": "In HSE06 the program warned of a possible lower state, with a gap or unpaired spins, though true metals can get that warning too. None was searched for. In r²SCAN its bands' parts of the mean Hall coefficient for equal paths nearly cancel, so unequal scattering could change even its sign. In r²SCAN and LAK the Hall tensor's terms change sharply with energy, which our row of energies may not resolve, so at 295 K it may be 10% off or more.", "r²SCAN": -1.01, "PBEsol": -0.946, "LAK": -0.29, "HSE06": -0.032, "r²SCAN with spin–orbit coupling": -0.977}, {"member": "LaZn5 (P6/mmm)", "r²SCAN": 2.6, "PBEsol": 1.91, "LAK": 3.34, "HSE06": 3.12, "r²SCAN with spin–orbit coupling": 3.06}, {"member": "La2Zn17 (R-3m)", "note": "In HSE06 the program warned of a possible lower state, with a gap or unpaired spins, though true metals can get that warning too. None was searched for. In r²SCAN its bands' parts of the mean Hall coefficient for equal paths nearly cancel, so unequal scattering could change even its sign.", "r²SCAN": 2.95, "PBEsol": 3.57, "LAK": 2.42, "HSE06": 2.96, "r²SCAN with spin–orbit coupling": 2.96}], "agreement": {"margin": 0.05, "all methods": {"on_each_member's_sign": {"agree": 4, "disagree": 0, "too_close_to_tell": 1}, "on_each_pair's_order": {"agree": 8, "disagree": 1, "too_close_to_tell": 1}}, "PBEsol against r²SCAN": {"on_each_member's_sign": {"agree": 5, "disagree": 0}, "on_each_pair's_order": {"agree": 9, "disagree": 0, "too_close_to_tell": 1}, "mean_difference": -0.0184, "mean_absolute_difference_as_percent_of_the_mean_size": 17.7, "mean_absolute_difference_in_changes_between_members_as_percent_of_their_mean_size": 24.2}, "LAK against r²SCAN": {"on_each_member's_sign": {"agree": 5, "disagree": 0}, "on_each_pair's_order": {"agree": 8, "disagree": 1, "too_close_to_tell": 1}, "mean_difference": 0.176, "mean_absolute_difference_as_percent_of_the_mean_size": 24.1, "mean_absolute_difference_in_changes_between_members_as_percent_of_their_mean_size": 28.6}, "HSE06 against r²SCAN": {"on_each_member's_sign": {"agree": 4, "disagree": 0, "too_close_to_tell": 1}, "on_each_pair's_order": {"agree": 8, "disagree": 1, "too_close_to_tell": 1}, "mean_difference": 0.176, "mean_absolute_difference_as_percent_of_the_mean_size": 25.3, "mean_absolute_difference_in_changes_between_members_as_percent_of_their_mean_size": 29.7}, "r²SCAN with spin–orbit coupling against r²SCAN": {"on_each_member's_sign": {"agree": 5, "disagree": 0}, "on_each_pair's_order": {"agree": 8, "disagree": 1, "too_close_to_tell": 1}, "mean_difference": 0.0044, "mean_absolute_difference_as_percent_of_the_mean_size": 11.6, "mean_absolute_difference_in_changes_between_members_as_percent_of_their_mean_size": 15.6}}}, {"quantity": "the mean weak-field Hall coefficient at 295 K, for equal relaxation times, in 1e-10 m³/C", "methods_and_checks": ["Plane-wave PAW DFT, on perfect crystals at zero pressure, some of which may really be disordered, or stable only at another pressure or temperature. The main method is r²SCAN. Every method takes the main one's 0 K lattice. The transport is semiclassical, and the scattering isn't calculated: all states are assumed to have equal times. The mean is a third of the Hall tensor's trace, and is negative for electrons. Our Hall coefficients missed their lab check, which was fixed beforehand for equal paths. In 15 nonmagnetic compounds at room temperature, two of them silicides and none an aluminide, the main method's differed from the measured ones by a median 59%, with one sign wrong, and 5 of 14 elements' signs were wrong too. For equal times the compounds' differed by 57%, with no sign wrong. With the phonons' own scattering they differed by 39%, with no sign wrong, in the 14 that gave a value. Most of the measurements are of films or were read off figures, and three doubtful ones were left out. Other studies of three of our worst misses, which we looked for only afterwards, differ from those used by up to tenfold and lie nearer to ours, so these figures may overstate our errors up to twofold."], "members": [{"member": "LaZn (Pm-3m)", "note": "Its lattice has imaginary harmonic phonons at 295 K in r²SCAN and PBEsol, of up to 1.6i meV. Whether the real crystal keeps this structure wasn't calculated. In r²SCAN and PBEsol the program warned that its phonons hadn't converged with their meshes. In r²SCAN its bands' parts of the mean Hall coefficient for equal paths nearly cancel, so unequal scattering could change even its sign.", "r²SCAN": -2.31, "PBEsol": -1.8, "LAK": -2.63, "HSE06": -2.52, "r²SCAN with spin–orbit coupling": -2.82}, {"member": "LaZn2 (Imma)", "note": "In HSE06 the program warned of a possible lower state, with a gap or unpaired spins, though true metals can get that warning too. None was searched for. In r²SCAN its bands' parts of the mean Hall coefficient for equal paths nearly cancel, so unequal scattering could change even its sign.", "r²SCAN": 0.598, "PBEsol": -0.886, "LAK": 1.16, "HSE06": -1.25, "r²SCAN with spin–orbit coupling": 0.578}, {"member": "LaZn4 (Cmcm)", "note": "In HSE06 the program warned of a possible lower state, with a gap or unpaired spins, though true metals can get that warning too. None was searched for. In r²SCAN its bands' parts of the mean Hall coefficient for equal paths nearly cancel, so unequal scattering could change even its sign. In r²SCAN and LAK the Hall tensor's terms change sharply with energy, which our row of energies may not resolve, so at 295 K it may be 10% off or more.", "r²SCAN": -0.693, "PBEsol": -0.558, "LAK": -0.233, "HSE06": -0.079, "r²SCAN with spin–orbit coupling": -0.685}, {"member": "LaZn5 (P6/mmm)", "r²SCAN": 5.41, "PBEsol": 4.66, "LAK": 6.15, "HSE06": 6.3, "r²SCAN with spin–orbit coupling": 5.58}, {"member": "La2Zn17 (R-3m)", "note": "In HSE06 the program warned of a possible lower state, with a gap or unpaired spins, though true metals can get that warning too. None was searched for. In r²SCAN its bands' parts of the mean Hall coefficient for equal paths nearly cancel, so unequal scattering could change even its sign.", "r²SCAN": 2.21, "PBEsol": 2.61, "LAK": 1.56, "HSE06": 1.84, "r²SCAN with spin–orbit coupling": 2.22}], "agreement": {"margin": 0.05, "all methods": {"on_each_member's_sign": {"agree": 4, "disagree": 1}, "on_each_pair's_order": {"agree": 9, "disagree": 1}}, "PBEsol against r²SCAN": {"on_each_member's_sign": {"agree": 4, "disagree": 1}, "on_each_pair's_order": {"agree": 9, "disagree": 1}, "mean_difference": -0.238, "mean_absolute_difference_as_percent_of_the_mean_size": 29.2, "mean_absolute_difference_in_changes_between_members_as_percent_of_their_mean_size": 28.0}, "LAK against r²SCAN": {"on_each_member's_sign": {"agree": 5, "disagree": 0}, "on_each_pair's_order": {"agree": 10, "disagree": 0}, "mean_difference": 0.158, "mean_absolute_difference_as_percent_of_the_mean_size": 24.3, "mean_absolute_difference_in_changes_between_members_as_percent_of_their_mean_size": 20.0}, "HSE06 against r²SCAN": {"on_each_member's_sign": {"agree": 4, "disagree": 1}, "on_each_pair's_order": {"agree": 9, "disagree": 1}, "mean_difference": -0.185, "mean_absolute_difference_as_percent_of_the_mean_size": 35.0, "mean_absolute_difference_in_changes_between_members_as_percent_of_their_mean_size": 35.2}, "r²SCAN with spin–orbit coupling against r²SCAN": {"on_each_member's_sign": {"agree": 5, "disagree": 0}, "on_each_pair's_order": {"agree": 10, "disagree": 0}, "mean_difference": -0.0684, "mean_absolute_difference_as_percent_of_the_mean_size": 6.4, "mean_absolute_difference_in_changes_between_members_as_percent_of_their_mean_size": 7.6}}}, {"quantity": "the transverse magnetoresistance at 295 K, in 10 T and for a path of 10 nm, in %", "methods_and_checks": ["Plane-wave PAW DFT, on perfect crystals at zero pressure, some of which may really be disordered, or stable only at another pressure or temperature. The main method is r²SCAN. Every method takes the main one's 0 K lattice. The transport is semiclassical, and the scattering isn't calculated: all states are assumed to have equal paths. It's a mean over three axes at right angles, and has no lab check."], "members": [{"member": "LaZn (Pm-3m)", "note": "Its lattice has imaginary harmonic phonons at 295 K in r²SCAN and PBEsol, of up to 1.6i meV. Whether the real crystal keeps this structure wasn't calculated. In r²SCAN and PBEsol the program warned that its phonons hadn't converged with their meshes.", "r²SCAN": 0.65, "PBEsol": 0.78, "LAK": 0.54, "HSE06": 0.5, "r²SCAN with spin–orbit coupling": 0.5}, {"member": "LaZn2 (Imma)", "note": "In HSE06 the program warned of a possible lower state, with a gap or unpaired spins, though true metals can get that warning too. None was searched for.", "r²SCAN": 2.5, "PBEsol": 2.7, "LAK": 2.3, "HSE06": 2.4, "r²SCAN with spin–orbit coupling": 2.2}, {"member": "LaZn4 (Cmcm)", "note": "In HSE06 the program warned of a possible lower state, with a gap or unpaired spins, though true metals can get that warning too. None was searched for.", "r²SCAN": 3.0, "PBEsol": 3.2, "LAK": 2.7, "HSE06": 2.7, "r²SCAN with spin–orbit coupling": 3.3}, {"member": "LaZn5 (P6/mmm)", "r²SCAN": 1.9, "PBEsol": 1.9, "LAK": 1.7, "HSE06": 1.8, "r²SCAN with spin–orbit coupling": 1.7}, {"member": "La2Zn17 (R-3m)", "note": "In HSE06 the program warned of a possible lower state, with a gap or unpaired spins, though true metals can get that warning too. None was searched for.", "r²SCAN": 4.1, "PBEsol": 4.1, "LAK": 4.2, "HSE06": 4.2, "r²SCAN with spin–orbit coupling": 4.0}], "agreement": {"margin": 0.01, "all methods": {"on_each_member's_sign": {"agree": 5, "disagree": 0}, "on_each_pair's_order": {"agree": 10, "disagree": 0}}, "PBEsol against r²SCAN": {"on_each_member's_sign": {"agree": 5, "disagree": 0}, "on_each_pair's_order": {"agree": 10, "disagree": 0}, "mean_difference": 0.106, "mean_absolute_difference_as_percent_of_the_mean_size": 4.4, "mean_absolute_difference_in_changes_between_members_as_percent_of_their_mean_size": 7.5}, "LAK against r²SCAN": {"on_each_member's_sign": {"agree": 5, "disagree": 0}, "on_each_pair's_order": {"agree": 10, "disagree": 0}, "mean_difference": -0.142, "mean_absolute_difference_as_percent_of_the_mean_size": 7.5, "mean_absolute_difference_in_changes_between_members_as_percent_of_their_mean_size": 11.1}, "HSE06 against r²SCAN": {"on_each_member's_sign": {"agree": 5, "disagree": 0}, "on_each_pair's_order": {"agree": 10, "disagree": 0}, "mean_difference": -0.11, "mean_absolute_difference_as_percent_of_the_mean_size": 6.2, "mean_absolute_difference_in_changes_between_members_as_percent_of_their_mean_size": 10.6}, "r²SCAN with spin–orbit coupling against r²SCAN": {"on_each_member's_sign": {"agree": 5, "disagree": 0}, "on_each_pair's_order": {"agree": 10, "disagree": 0}, "mean_difference": -0.09, "mean_absolute_difference_as_percent_of_the_mean_size": 8.6, "mean_absolute_difference_in_changes_between_members_as_percent_of_their_mean_size": 16.2}}}]}